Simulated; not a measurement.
{"formula": "ZnGeAs2", "space_group": "I-42d", "property": "point defect", "of": {"defect": "Ge on Zn's site"}, "method": {"name": "r²SCAN supercell at one k-point, searched from several starting structures in PBEsol, corrected for its size, and set against HSE06's band edges", "program": "VASP 6.6.1, with our DFT code for the band edges and the permittivity, and pydefect 0.10.1 for the correction", "known_error": "This sort of defect wasn't checked systematically, but donors' levels deeper than 0.1 eV were 0.4 eV from measured ones on average, and anion vacancies' 0.6 eV; formation energies were 0.5 eV off for Schottky and Frenkel pairs, nearly all in halides, and a like calculation of neutral oxygen vacancies was 0.8 eV off."}, "notes": ["Charges from +2 to −4 were calculated, in a supercell of 48 atoms whose images lie 10.6 Å apart. There, at one k-point, VASP relaxed 25 defect structures with PBEsol, and then, with r²SCAN, the best at each charge that the defect held. A relaxation stops, often at its first step in the second functional, once it is predicted to gain under 4 meV more in the first or 8 meV in the second, and that gain is counted. One that runs out of steps may have up to 50 meV left. The size correction (after Kumagai and Oba) uses a static permittivity of 15.0 to 15.5 by axis."], "caution": "Some of these results are doubtful; see the notes after them.", "values": {"host_band_gap_eV": 1.03, "stable_charges": [2, 1, 0], "transition_levels": [{"charges": "+2/+1", "above_valence_band_eV": 0.74, "below_conduction_band_eV": 0.29}, {"charges": "+1/0", "above_valence_band_eV": 0.98, "below_conduction_band_eV": 0.05}], "formation_energy_with_fermi_level_at_valence_band_top_eV": {"+2": 0.08, "+1": 0.82, "0": 1.81, "-1": 3.58, "-2": 4.73}, "formation_energy_with_fermi_level_in_mid_gap_eV": 1.12, "growth_for_these_energies": {"favours_the_defect": "most", "chemical_potentials_from_elements_at_0_K_eV": {"Ge": 0.0, "Zn": -0.67}, "in_equilibrium_with": ["solid GeAs from the Materials Project"]}, "opposite_growth": {"chemical_potentials_from_elements_at_0_K_eV": {"Ge": -0.24, "Zn": -0.22}, "in_equilibrium_with": ["solid ZnAs₂ from the Materials Project", "solid Zn₃As₂ from the Materials Project"], "adds_to_formation_energy_eV": 0.7}, "unpaired_electrons": {"+2": 0, "+1": 1, "0": 0}, "capture_of_a_carrier": {"charge_before": 1, "captures": "hole", "zero_phonon_line_eV": 0.74, "relaxation_energy_eV": 0.18, "mean_phonon_energy_meV": 23, "huang_rhys_factor": 8.0, "classical_barrier_to_nonradiative_capture_eV": 0.42, "emission_peak_if_radiative_eV": 0.56, "emission_width_at_300_K_eV": 0.24}}, "structure": {"cell": {"a": 5.672, "c": 11.203}, "sites": [["Zn", "4a", 0, 0, 0], ["Ge", "4b", 0, 0, 0.5], ["As", "8d", 0.2509, 0.25, 0.125]], "relaxed_in": "r²SCAN", "starting_structure": "a measured one from the Crystallography Open Database"}, "ground_state": {"method": "r²SCAN", "program": "our DFT code", "energy_above_hull_meV_per_atom": 0, "magnetic_order": "none"}, "notes_on_the_results": {"notes": ["Aligned by the mean electrostatic potential, HSE06's valence-band top lies 0.18 eV below r²SCAN's, and its conduction-band bottom 0.24 eV above r²SCAN's, whose gap is 0.61 eV with the supercell's settings. Unless it is said below, a deep level stays put while those edges move, so its depth changes by that edge's shift.", "At a charge of +2, it has 4 As at 2.47 Å, where Zn had 4 As at 2.45 Å. At a charge of +1, with one unpaired electron and 58% of the atoms' spin on one Ge and three As, it has 4 As at 2.53 Å, where Zn had 4 As at 2.45 Å. At a charge of 0, it has 3 As at 2.47 to 2.51 Å and 1 Zn at 2.94 Å, where Zn had 4 As at 2.45 Å, and lies 1.4 Å off the site.", "At a charge of +1 the defect can capture a hole from the valence-band top, which frees 0.74 eV. The atoms then move, by 2.3 amu^½ Å in mass-weighted distance, and give 0.18 eV to phonons, so the emission peaks at 0.56 eV. Of that relaxation, 0.02 eV is the correction for the cell's size, mostly for the ions' polarisation beyond it. The motion and its forces are only those within the cell. By the forces that set off that motion, the phonons' mean energy is 23 meV, and so the Huang–Rhys factor is 8.0. That makes the band 0.15 eV wide at half its height in the cold, and 0.24 eV at 300 K. The two states' parabolas cross 0.42 eV up, which is the classical barrier to capture without light. Any error in HSE06's gap passes into these energies. Stiff modes rule the phonons' mean energy, so the Huang–Rhys factor is a lower bound. In our tests in GaN, this method's emission peaks were 0.15 to 0.9 eV too low.", "With the Fermi level at the valence-band top, the formation energy is 6.51 eV at a charge of −3 and 8.23 eV at −4. By these runs those charges are never stable, and in a larger cell the defect may not keep them.", "At a charge of −1, where it isn't stable, the last carriers may be the band's own, which only so small a cell holds near the defect. Only the nearest neighbours are listed, so longer bonds may be left out.", "The remaining notes are on the crystal's structure and ground state.", "Only estimates put some other structures of this formula higher, so one may still be lower. They rest partly on a stored DFT result in our DFT code's r²SCAN+rVV10, shifted by a fit to the scale of our DFT code's r²SCAN, and partly on a structure that a learned potential relaxed, and DFT didn't.", "At its size, the gap in r²SCAN is typically 20 to 40% too narrow, by our tests, and can be under half the real one."]}, "run_times": {"this_property": ["Our DFT code, r²SCAN single point (8 atoms, 75 k-points): 9 s on 4 vCPUs (AMD EPYC).", "Our DFT code, HSE06 single point with band energies (8 atoms, 75 k-points, bands at 2 k-points): 41 s on 16 vCPUs (AMD EPYC).", "Our DFT code, r²SCAN single point with band energies (8 atoms, 5×5×5 k-mesh, bands at 4 k-points): 22 s on 4 vCPUs (AMD EPYC).", "Our DFT code, r²SCAN DFPT Γ-point phonons, permittivity and Born charges with their ground state (8 atoms, 200 k-points, 4,320-point k-mesh for the field's response in a reduced basis): 29 min on 32 vCPUs (Intel Xeon).", "pydefect, finite-size charge corrections, 28 runs: 2 to 3 s each on 4 vCPUs (AMD EPYC), summing to 60 s.", "Its runs, timed or not, include those on the perfect crystal, and any on an element, but not those behind its hull of competing phases."]}}